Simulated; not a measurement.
{"formula": "Cs2NiF6", "space_group": "Fm-3m", "property": "phonon spectrum", "method": {"name": "harmonic phonons by finite displacements in r²SCAN+U", "program": "The DFT code for the forces and phonopy 4.13 for the interpolation, with our own scripts for the force constants and sums", "known_error": "In our tests of r²SCAN on insulators without moments, the highest optical frequency at Γ, without any longitudinal shift, was typically 1.3% from the measured one (91 crystals) and the entropy at 298 K 1.2% (62), with nine in ten within about 6 and 4%, but one soft polar mode was 30% too low."}, "notes": ["The force constants are from frozen waves at 6 distinct wavevectors, on a superlattice that is at least 17 Å across.", "The LO–TO splitting is from Born charges and ε∞ found by perturbation theory with r²SCAN+U.", "The optical frequencies at Γ are without the shift of the longitudinal modes.", "The sums over the modes are given whether or not the crystal survives to each temperature, and leave out anharmonicity and thermal expansion.", "An instability between the calculated wavevectors could be missed, as could a weak one to a uniform strain.", "The Debye temperature is that of a Debye spectrum with the same mean frequency, and can lie far from the usual one, which rests on the sound waves.", "The dispersion's lines are in the reciprocal axes of the conventional cell, and run from Γ up to the wave that doubles the primitive cell. A point with * is interpolated, which is least sure for the lowest branches, and can make a real mode imaginary. At ζ = 0 the longitudinal modes have their shift for that direction.", "The remaining notes are on the crystal's structure and ground state.", "In a compound of low-spin Fe, Co or Ni without moments, the gap in r²SCAN+U can be too wide as well as too narrow."], "structure": {"cell": {"a": 8.896}, "sites": [["Cs", "8c", 0.25, 0.25, 0.25], ["Ni", "4a", 0, 0, 0], ["F", "24e", 0.2003, 0, 0]], "relaxed_in": "r²SCAN+U (U = 2.4 eV on Ni)", "starting_structure": "a calculated one from the Materials Project"}, "values": {"has_imaginary_modes": false, "highest_frequency_cm-1": 664, "optical_frequencies_at_gamma_cm-1": [66, 66, 66, 90, 90, 90, 95, 95, 95, 256, 256, 256, 297, 297, 297, 345, 345, 345, 514, 514, 565, 639, 639, 639], "highest_longitudinal_frequency_at_gamma_cm-1": 664, "frequencies_at_zone_boundary_cm-1": {"L": [33, 33, 59, 59, 66, 77, 88, 88, 91, 95, 100, 100, 256, 258, 258, 297, 297, 308, 345, 345, 350, 515, 515, 565, 635, 635, 660], "X": [50, 50, 50, 50, 53, 85, 87, 87, 93, 98, 100, 100, 257, 257, 259, 297, 297, 308, 346, 346, 349, 513, 518, 565, 638, 638, 651]}, "dispersion_cm-1": {"(ζ, 0, 0)": {"ζ = 0": [0, 0, 0, 66, 66, 66, 90, 90, 95, 95, 95, 125, 256, 256, 256, 297, 297, 297, 345, 345, 347, 514, 514, 565, 639, 639, 664], "ζ = 1/2": [26, 26, 48, 60, 64, 64, 87, 87, 96, 98, 98, 116, 257, 257, 257, 297, 297, 302, 346, 346, 348, 514, 516, 565, 639, 639, 658], "ζ = 1": [50, 50, 50, 50, 53, 85, 87, 87, 93, 98, 100, 100, 257, 257, 259, 297, 297, 308, 346, 346, 349, 513, 518, 565, 638, 638, 651]}, "(ζ, ζ, 0)": {"ζ = 0": [0, 0, 0, 66, 66, 66, 90, 90, 95, 95, 95, 125, 256, 256, 256, 297, 297, 297, 345, 345, 347, 514, 514, 565, 639, 639, 664], "ζ = 1/2": [34, 40, 58, 59, 61, 70, 86, 87, 97, 99, 100, 101, 257, 257, 258, 297, 301, 302, 345, 347, 349, 515, 515, 565, 635, 641, 655], "ζ = 1": [50, 50, 50, 50, 53, 85, 87, 87, 93, 98, 100, 100, 257, 257, 259, 297, 297, 308, 346, 346, 349, 513, 518, 565, 638, 638, 651]}, "(ζ, ζ, ζ)": {"ζ = 0": [0, 0, 0, 66, 66, 66, 90, 90, 95, 95, 95, 125, 256, 256, 256, 297, 297, 297, 345, 345, 347, 514, 514, 565, 639, 639, 664], "ζ = 1/4*": [22, 22, 42, 64, 64, 67, 89, 89, 95, 98, 98, 114, 256, 257, 257, 297, 297, 302, 345, 345, 348, 514, 514, 565, 638, 638, 662], "ζ = 1/2": [33, 33, 59, 59, 66, 77, 88, 88, 91, 95, 100, 100, 256, 258, 258, 297, 297, 308, 345, 345, 350, 515, 515, 565, 635, 635, 660]}}, "density_of_states": {"bin_width_cm-1": 40, "percent_of_modes": [5, 17, 22, 0, 0, 0, 11, 11, 11, 0, 0, 0, 7, 0, 4, 6, 5]}, "mean_frequency_cm-1": 264, "mean_frequency_by_element_cm-1": {"Cs": 63, "Ni": 393, "F": 310}, "debye_temperature_of_the_mean_frequency_K": 506, "widest_gap_cm-1": 163, "branch_groups": [{"branches": 12, "range_cm-1": [0, 125], "kinetic_energy_percent": {"Cs": 50, "F": 41}}, {"branches": 3, "range_cm-1": [256, 259], "kinetic_energy_percent": {"F": 100}}, {"branches": 3, "range_cm-1": [297, 308], "kinetic_energy_percent": {"F": 100}}, {"branches": 3, "range_cm-1": [345, 350], "kinetic_energy_percent": {"F": 84, "Ni": 16}}, {"branches": 2, "range_cm-1": [513, 518], "kinetic_energy_percent": {"F": 100}}, {"branches": 1, "range_cm-1": [565, 565], "kinetic_energy_percent": {"F": 100}}, {"branches": 3, "range_cm-1": [635, 664], "kinetic_energy_percent": {"F": 52, "Ni": 48}}], "zero_point_energy_meV_per_atom": 49.1, "vibrational_free_energy_meV_per_atom": {"50 K": 48, "100 K": 43, "200 K": 25, "298 K": -2, "600 K": -125, "1000 K": -345}, "vibrational_entropy_J_per_K_mol_atoms": {"50 K": 5.5, "100 K": 12.3, "200 K": 22.8, "298 K": 30.6, "600 K": 46.4, "1000 K": 58.7}, "isochoric_heat_capacity_J_per_K_mol_atoms": {"50 K": 7.8, "100 K": 12.3, "200 K": 18.0, "298 K": 20.9, "600 K": 23.7, "1000 K": 24.5}, "isochoric_specific_heat_at_298_K_J_per_g_K": 0.429, "mean_on_site_force_constant_N_per_m": {"Cs": 34, "Ni": 765, "F": 143}, "rms_displacement_along_one_axis_at_298_K_Å": {"Cs": 0.151, "Ni": 0.131, "F": 0.161}, "rms_displacement_along_one_axis_at_0_K_Å": {"Cs": 0.048, "Ni": 0.045, "F": 0.07}}, "ground_state": {"method": "r²SCAN+U", "program": "dft", "energy_above_hull_meV_per_atom": 0, "magnetic_order": "none"}, "notes_on_the_results": {"notes": ["The zone's boundary is listed only where a wave doubles the cell. The softest mode there has 59% of its kinetic energy on Cs, 27% on F and 15% on Ni, and moves the atoms mostly across the wavevector."]}, "run_times": {"this_property": ["r²SCAN+U single point, 5 runs (9 atoms, 128 k-points): 8 to 26 s each on 4 vCPUs (AMD EPYC), summing to 1.7 min.", "r²SCAN+U single point, 18 runs: from 11 s (18 atoms, 64 k-points) to 62 s (36 atoms, 32 k-points) on 16 vCPUs, summing to 9.5 min.", "r²SCAN+U DFPT permittivity and Born charges with their ground state (9 atoms, 4×4×4 k-mesh): 29 s on 4 vCPUs (AMD EPYC).", "phonopy, phonon spectrum and thermal properties from given force constants (9 atoms): 2 s on 4 vCPUs (AMD EPYC).", "phonopy, phonon density of states from given force constants (9 atoms): 2 s on 4 vCPUs (AMD EPYC).", "phonopy, phonon dispersion from given force constants (9 atoms): 2 s on 4 vCPUs (AMD EPYC).", "Together these used 2.7 vCPU-hours."]}}